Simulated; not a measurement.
{"formula": "Sn3S2Cl2", "space_group": "C2/m", "property": "effective masses", "method": {"name": "r²SCAN+rVV10 without spin–orbit coupling or phonons, as the bare bands' conductivity masses, averaged over each edge's carriers at 300 K", "program": "The DFT code and BoltzTraP2 26.3.1", "known_error": "In our tests against HSE06 with spin–orbit coupling, r²SCAN's mean masses were 8% off for the electrons of 12 semiconductors and 13% off for the holes of nine, which were mostly too light."}, "notes": ["A carrier's mass is the harmonic mean over directions.", "The distance to the next band is the least at one k-point, among the states within 0.1 eV of the edge.", "Spin–orbit coupling on its heavy atoms can change the masses markedly.", "Coordinates of k are in the reciprocal axes of the conventional cell."], "caution": "The crystal's structure or ground state is in some doubt; see the notes after the results.", "structure": {"cell": {"a": 15.612, "b": 4.011, "c": 6.166, "beta": 103.43}, "sites": [["Sn", "2a", 0, 0, 0], ["Sn", "4i", 0.2459, 0, 0.7684], ["S", "4i", 0.1607, 0, 0.3441], ["Cl", "4i", 0.4216, 0, 0.2132]], "relaxed_in": "r²SCAN+rVV10", "starting_structure": "a calculated one from the Alexandria database"}, "values": {"electron_mass_mₑ": 0.27, "electron_masses_by_direction_mₑ": {"at 3° from the normal to the ab plane": 0.18, "along b": 0.27, "at 3° from a": 0.58}, "electron_mass_within_layers_mₑ": 0.29, "electron_density_of_states_mass_mₑ": 0.29, "effective_density_of_conduction_states_at_300_K_per_cm3": 4e+18, "conduction_bottom_at": "zone-boundary point k = (1, 0, −0.5)", "distance_to_the_next_conduction_band_eV": 1.18, "hole_mass_mₑ": 0.41, "hole_masses_by_direction_mₑ": {"at 31° from the normal to the ab plane": 0.17, "along b": 1.1, "at 12° from [10−1]": 2.3}, "hole_mass_within_layers_mₑ": 0.31, "hole_density_of_states_mass_mₑ": 1.1, "effective_density_of_valence_states_at_300_K_per_cm3": 3.1e+19, "valence_top_at": "near k = (0.76, 0, 0.08)", "distance_to_the_next_valence_band_eV": 0.72}, "ground_state": {"method": "r²SCAN+rVV10", "program": "dft", "energy_above_hull_meV_per_atom": 55, "magnetic_order": "none"}, "notes_on_the_results": {"notes": ["The valence band comes within 0.02 eV of its top at the zone-boundary point k = (1, 0, 0) too.", "The remaining notes are on the crystal's structure and ground state.", "At its size, the gap in r²SCAN+rVV10 is typically 20 to 40% too narrow, by our tests, and can be under half the real one."]}, "run_times": {"this_property": ["r²SCAN+rVV10 single point with band energies, 2 runs (7 atoms, 64 k-points): 12 s (bands at 1 k-point) and 22 s (bands at 80 k-points) on 4 vCPUs (Intel Xeon).", "r²SCAN+rVV10 single point with band energies, 4 runs (7 atoms, 64 k-points): from 6 s (bands at 320 k-points) to 11 s (bands at 294 k-points) on 16 vCPUs (AMD EPYC), summing to 33 s.", "BoltzTraP2, band interpolation and Boltzmann transport (7 atoms, 2 bands, 593 irreducible k-points): 7 s on 4 vCPUs (AMD EPYC).", "Together these used 12 vCPU-minutes."]}}